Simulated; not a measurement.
{"formula": "ZrO2", "space_group": "Fm-3m", "property": "electronic permittivity and Born charges", "method": {"name": "HSE06 perturbation theory, with the ions held, on the structure from r²SCAN", "program": "dft", "known_error": "In our tests of HSE06 on 19 crystals without moments, the electronic permittivity was typically 2% from the measured one, and at worst 35% too low."}, "notes": ["The indices and the reflectance, at normal incidence, hold well below the gap and above the vibrations, and the polarisability is by Clausius and Mossotti's relation.", "The structure's stability wasn't tested in HSE06.", "The remaining notes are on the crystal's structure and ground state.", "A real form can lie above another if it is made at high pressure or temperature. DFT can also misrank two forms, as r²SCAN puts rutile above anatase, and hcp Co above bcc.", "The gap in r²SCAN is typically 20 to 30% too narrow, by our tests."], "values": {"electronic_permittivity": 4.91, "refractive_index": 2.22, "principal_refractive_indices": [2.216, 2.216, 2.216], "birefringence": 0.0, "reflectance_below_the_gap": 0.143, "electronic_polarisability_Å3_per_formula_unit": 4.45, "electronic_permittivity_tensor": [[4.91, 0, 0], [0, 4.91, 0], [0, 0, 4.91]], "born_charges_e": [{"site": "Zr", "mean": 5.55}, {"site": "O", "mean": -2.78}]}, "measured": ["Measured: electronic permittivity 4.8 (cubic).", "Measured: refractive index 2.166 (cubic, single crystal, at 550 nm, bulk material).", "Measured: refractive index 2.15 (cubic, probably yttria-stabilised).", "Measured: refractive index 2.15 (cubic, single crystal, at 589 nm).", "Measured on ZrO2 (phase not stated): size of the birefringence 0.07.", "Measured on ZrO2 (baddeleyite, P21/c): size of the birefringence 0.07 (greatest minus least index)."], "structure": {"cell": {"a": 5.089}, "sites": [["Zr", "4a", 0, 0, 0], ["O", "8c", 0.25, 0.25, 0.25]], "relaxed_in": "r²SCAN", "starting_structure": "a measured one from the Crystallography Open Database"}, "ground_state": {"method": "r²SCAN", "program": "dft", "energy_above_hull_meV_per_atom": 56, "magnetic_order": "none"}, "notes_on_the_results": {"notes": ["The remaining notes are on the crystal's structure and ground state.", "The crystal lies 56 meV per atom above another structure of this formula, a measured one (COD 2300296) in space group P2_1/c."]}, "run_times": {"this_property": ["HSE06 single point (3 atoms, 4×4×4 k-mesh): 6 s on 16 vCPUs (AMD EPYC).", "HSE06 DFPT permittivity and Born charges with their ground state (3 atoms, 4×4×4 k-mesh, 4×4×4 k-mesh for the field's response in a reduced basis, 8×8×8 k-mesh for the sum of the electric susceptibility, 4×4×4 k-mesh for the exact exchange in that response): 27 s on 16 vCPUs (AMD EPYC).", "Together these used 8.8 vCPU-minutes."]}}